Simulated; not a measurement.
{"formula": "V2Te3", "space_group": "P2_1/m", "property": "Bader charges", "method": {"name": "r²SCAN, with Bader's analysis of the density", "program": "our DFT code", "known_error": "In our tests on over 100 crystals, our DFT code's and VASP's mean charges of an element differed by 0.01 e in the median, and by about 0.3 e at most, in perchlorates, where our DFT code's match a calculation with all the electrons."}, "notes": ["Sites are numbered by element in the order of the structure's list, and are given only where an element's atoms differ by 0.05 e or more.", "A Bader charge is not an oxidation state: in a salt it's usually smaller, and in an alloy it also counts how the atoms share the space.", "Our own script averages the atoms' charges, and gives any maximum of the density on a bond between two like atoms of a non-metal or metalloid to those atoms.", "Electrons between the atoms, as in an electride, count as an atom's unless the density has a maximum there.", "The values leave out spin–orbit coupling.", "The remaining notes are on the crystal's structure and ground state.", "r²SCAN can give a metal moments that are too large, or that the real one lacks, and can choose the wrong order.", "r²SCAN's large moments on V made several metals' volumes over 5% too large in our tests."], "values": {"mean_charges_e": {"V": 1.14, "Te": -0.76}, "charges_of_unlike_sites_e": {"Te1": -0.76, "Te2": -0.66, "Te3": -0.85}, "mean_basin_volumes_Å3": {"V": 12.2, "Te": 33.7}}, "structure": {"cell": {"a": 6.883, "b": 3.961, "c": 9.502, "beta": 104.17}, "sites": [["V", "2e", 0.1137, 0.25, 0.1456], ["V", "2e", 0.2923, 0.25, 0.5012], ["Te", "2e", 0.5238, 0.25, 0.3151], ["Te", "2e", 0.7402, 0.25, 0.9975], ["Te", "2e", 0.9678, 0.25, 0.6551]], "relaxed_in": "r²SCAN", "starting_structure": "a calculated one from the Alexandria database"}, "ground_state": {"method": "r²SCAN", "program": "our DFT code", "energy_above_hull_meV_per_atom": 28, "magnetic_order": "ferrimagnetic", "kind_of_order_is_decided_in_this_method": false}, "notes_on_the_results": {"notes": ["The remaining notes are on the crystal's structure and ground state.", "Another structure of this formula, one built by analogy in space group P-1, lies 24 meV per atom below the crystal.", "Its opposed V moments are equal, as in an antiferromagnet, and it counts as ferrimagnetic only because no symmetry relates their sites."]}, "run_times": {"this_property": ["Our DFT code, r²SCAN single point with Bader charges (10 atoms, 360 k-points, spin-polarised): 48 s on 16 vCPUs (AMD EPYC)."]}}